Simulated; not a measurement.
{"material": "amorphous Ta₂Ti₂O₉ on monolayer MoS₂", "family": "amorphous insulators on monolayer channels", "design": {"channel": "MoS2", "host": "Ta", "guest": "Ti", "share": 0.5, "nitrogen": 0}, "what": "one periodic stack of amorphous Ta₂Ti₂O₉ and monolayer MoS₂, with two interfaces", "formula": "Mo12Ta18Ti18H8O85S24", "method": "A stack is periodic, with one perfect trigonal prismatic sheet of 12 formula units between the two faces of a film of the insulator. The film was melted and quenched alone by the learned potential PET-MAD, with every mass set to 25 u, and four hydrogens on each face, which extra anions balance (two H₂O in an oxide). Restraints kept it within 21 Å, the anions apart, and each hydrogen on an anion near its face. That potential, with D3's dispersion, laid the sheet on the film and set the stack's height. Then r²SCAN+rVV10 relaxed its atoms for up to about eight steps at Γ, and r²SCAN at one other k-point lined up the sheet and the film's middle by the potentials at their atoms. The insulator's edges are medians over 6 cells of the glass alone, which PET-MAD quenched and r²SCAN relaxed. They are from PBE0 with 1/ε∞ of exact exchange, in one snapshot of PET-MAD's zero-point and 300 K vibrations. The sheet is cut from the 2H crystal, as r²SCAN+rVV10 relaxes that. Its edges are the free sheet's in HSE06, each moved as spin–orbit coupling moves r²SCAN's. The code is our DFT code, but for the crystal, the spin–orbit shifts and the glass's ε∞, which are VASP's.", "check_against_measurements": {"summary": "This method failed its check, against 20 barriers for holes by photoemission on MoS₂ and WS₂ of one or more layers. A change of insulator was 1.31 eV off (root mean square), where 0.5 was allowed and predicting no change gives 1.28. The values were 1.0 eV off, and the worst, one each of TiO₂ and ZnO, 2.5 eV. Three changes of channel on silica were 0.95 eV off, against 0.57. Six conduction edges by internal photoemission were from 0.4 eV too low to 1.4 eV too high. These figures are from before hydrogen was tethered to the anions in the melt. The channel's gap, which the barrier for electrons subtracts, is unchecked, as are the density, the permittivity and the bonds.", "properties": {}}, "caveats": ["The barriers rest on the dipoles of the film's faces, which the potential and the assumed amount of hydrogen set, and the standard errors leave that out. The potential feels no long-range field, and nothing keeps a film unpolarised. So a stack's barriers are for the film's middle, between faces whose own can differ by 2 eV. An insulator that is grown on a sheet may meet it quite differently, and its screening of the sheet's gap isn't included.", "A stack has a gap if r²SCAN gives it over 0.3 eV at its one k-point. The others are averaged in, and the mean is unsound if they are the majority.", "By our own rule, a cell is partly crystallised if its cations' strongest Bragg peak is over half a perfect crystal's. Glassy ones have 0.15 to 0.4 of it, and some lie between.", "The hybrid's gaps of these glasses can miss those of real films by about 2 eV either way. Silica's is 9.9 eV against a measured 8.9 (Afanas'ev and Stesmans, 2000).", "The quick quench leaves defects in some films, such as molecules of water, or silicon with under four anions."], "against_photoemission": "This very pair wasn't compared. In the check's TiO₂ on monolayer MoS₂, the barrier for holes is within 0.1 eV of one group's measured value. In the check's TiO₂ on multilayer MoS₂, the barrier for holes is 2.49 eV above one group's measured value. Those two groups' measurements conflict by about 2.5 eV, once the calculated change with thickness is allowed for. This design may miss by another amount.", "this_stack": {"electron_barrier_ev": 0.846, "hole_barrier_ev": 2.218, "r2scan_gap_at_one_k_point_ev": 1.826}, "mean_of_all_stacks": {"electron_barrier_ev": 0.649, "hole_barrier_ev": 2.414, "percent_with_a_gap": 100.0}, "partly_crystallised": false, "strongest_bragg_peak_of_the_cations": 0.234, "closest_pair_across_without_hydrogen": {"atoms": "S–O", "angstrom": 2.91}, "hydrogens_on_no_anion": 0, "oxygens_with_two_or_more_hydrogens": 0, "quench_ps": 14.7, "structure_from_learned_potential": {"lattice_angstrom": [[11.0, 0.0, 0.0], [-5.5, 9.526, 0.0], [0.0, 0.0, 26.878]], "sites_fractional": [["Mo", 0.1521, 0.6893, 0.0582], ["S", 0.8185, 0.3551, 0.0016], ["S", 0.8176, 0.3547, 0.1171], ["Mo", 0.3183, 0.0219, 0.058], ["S", 0.9837, 0.6879, 0.0008], ["S", 0.9861, 0.6897, 0.1164], ["Mo", 0.1511, 0.1877, 0.0583], ["S", 0.8182, 0.8556, 0.0011], ["S", 0.819, 0.8561, 0.1166], ["Mo", 0.3181, 0.5216, 0.0581], ["S", 0.9848, 0.1892, 0.0008], ["S", 0.9853, 0.1879, 0.1167], ["Mo", 0.4846, 0.8568, 0.0573], ["S", 0.1499, 0.5201, 0.0009], ["S", 0.1526, 0.5231, 0.1163], ["Mo", 0.4842, 0.3542, 0.0591], ["S", 0.1511, 0.0216, 0.0005], ["S", 0.1522, 0.0222, 0.116], ["Mo", 0.6516, 0.6896, 0.059], ["S", 0.3186, 0.3545, 0.0007], ["S", 0.3168, 0.3544, 0.1161], ["Mo", 0.8182, 0.0222, 0.0586], ["S", 0.4854, 0.6884, 0.0001], ["S", 0.4841, 0.6923, 0.1148], ["Mo", 0.6513, 0.1883, 0.0587], ["S", 0.3174, 0.8557, 0.9998], ["S", 0.319, 0.8563, 0.1157], ["Mo", 0.8182, 0.5214, 0.0593], ["S", 0.4858, 0.1894, 0.0006], ["S", 0.484, 0.1874, 0.1165], ["Mo", 0.9853, 0.8557, 0.0586], ["S", 0.6511, 0.5226, 0.0024], ["S", 0.651, 0.5221, 0.117], ["Mo", 0.9842, 0.3542, 0.0593], ["S", 0.6528, 0.0235, 0.0003], ["S", 0.6504, 0.0212, 0.116], ["O", 0.7365, 0.0361, 0.7181], ["Ti", 0.8134, 0.9308, 0.7373], ["Ta", 0.5619, 0.865, 0.5648], ["O", 0.1272, 0.3426, 0.8442], ["O", 0.7452, 0.4704, 0.9101], ["O", 0.3813, 0.665, 0.5731], ["O", 0.9119, 0.0467, 0.886], ["O", 0.1362, 0.5243, 0.6371], ["O", 0.6097, 0.1628, 0.7586], ["O", 0.248, 0.6416, 0.8927], ["Ti", 0.9535, 0.9434, 0.3547], ["O", 0.0314, 0.8141, 0.7835], ["Ta", 0.749, 0.6644, 0.4386], ["O", 0.4629, 0.5598, 0.208], ["O", 0.6121, 0.7322, 0.4119], ["Ti", 0.5069, 0.8526, 0.7093], ["Ti", 0.4905, 0.0628, 0.814], ["O", 0.7633, 0.3, 0.2438], ["O", 0.9959, 0.5835, 0.8313], ["Ti", 0.4688, 0.1685, 0.5502], ["Ta", 0.7866, 0.4035, 0.8524], ["Ta", 0.7402, 0.7224, 0.6466], ["O", 0.5847, 0.4878, 0.4349], ["O", 0.7467, 0.8268, 0.7938], ["Ti", 0.3485, 0.8555, 0.3411], ["O", 0.4418, 0.9945, 0.6977], ["O", 0.9094, 0.7501, 0.617], ["Ti", 0.5739, 0.7852, 0.3437], ["O", 0.1545, 0.1036, 0.8311], ["Ti", 0.1795, 0.3112, 0.3272], ["Ta", 0.8257, 0.2438, 0.7405], ["Ta", 0.3941, 0.7616, 0.8389], ["O", 0.1465, 0.4534, 0.312], ["O", 0.057, 0.6111, 0.7238], ["O", 0.5887, 0.5364, 0.6516], ["O", 0.5163, 0.3118, 0.2479], ["O", 0.405, 0.0411, 0.3188], ["O", 0.6463, 0.1007, 0.3788], ["O", 0.4029, 0.2004, 0.4154], ["Ti", 0.3927, 0.9535, 0.6294], ["O", 0.8894, 0.9058, 0.6781], ["O", 0.1292, 0.0698, 0.6027], ["O", 0.0989, 0.5708, 0.5278], ["Ta", 0.496, 0.4824, 0.2647], ["O", 0.5128, 0.8206, 0.4968], ["Ta", 0.9186, 0.6223, 0.7619], ["O", 0.9217, 0.3706, 0.8825], ["Ta", 0.2089, 0.1994, 0.5415], ["Ta", 0.5452, 0.2029, 0.6966], ["O", 0.3071, 0.3321, 0.2803], ["O", 0.6929, 0.5494, 0.2626], ["O", 0.8087, 0.773, 0.885], ["O", 0.1703, 0.3472, 0.5612], ["O", 0.7581, 0.5607, 0.8166], ["O", 0.3536, 0.9531, 0.4054], ["O", 0.2973, 0.373, 0.3784], ["O", 0.3708, 0.5269, 0.4637], ["Ta", 0.0106, 0.1491, 0.8308], ["Ta", 0.0397, 0.5151, 0.3481], ["O", 0.2428, 0.607, 0.7993], ["O", 0.6205, 0.229, 0.8489], ["Ti", 0.1666, 0.5339, 0.7044], ["Ta", 0.2475, 0.014, 0.4417], ["O", 0.5483, 0.511, 0.8837], ["Ti", 0.388, 0.3771, 0.434], ["O", 0.533, 0.7318, 0.8608], ["O", 0.0809, 0.572, 0.4161], ["O", 0.5263, 0.5616, 0.7806], ["O", 0.3094, 0.4653, 0.705], ["Ta", 0.1089, 0.5078, 0.8528], ["Ti", 0.0435, 0.6376, 0.472], ["Ti", 0.1489, 0.9986, 0.7752], ["O", 0.8966, 0.5196, 0.3134], ["O", 0.0115, 0.8988, 0.2998], ["O", 0.4879, 0.8481, 0.3028], ["O", 0.7315, 0.2824, 0.68], ["O", 0.8623, 0.1788, 0.8007], ["O", 0.5245, 0.6146, 0.3142], ["O", 0.7811, 0.7978, 0.4884], ["O", 0.6176, 0.7511, 0.7029], ["O", 0.9894, 0.0524, 0.7642], ["O", 0.9213, 0.3206, 0.3694], ["O", 0.3396, 0.7115, 0.7048], ["Ti", 0.4561, 0.7034, 0.4444], ["Ti", 0.8232, 0.1284, 0.3767], ["O", 0.417, 0.9281, 0.8663], ["O", 0.39, 0.2858, 0.5663], ["O", 0.4697, 0.1512, 0.6282], ["O", 0.1751, 0.7174, 0.3284], ["O", 0.8104, 0.6452, 0.7148], ["O", 0.3372, 0.0507, 0.7891], ["Ta", 0.6617, 0.6635, 0.8356], ["O", 0.6088, 0.2615, 0.5174], ["O", 0.2918, 0.0695, 0.5116], ["O", 0.6152, 0.3224, 0.3397], ["O", 0.407, 0.7515, 0.385], ["O", 0.4872, 0.8854, 0.7817], ["O", 0.0168, 0.057, 0.5173], ["Ti", 0.5092, 0.1518, 0.3691], ["O", 0.4838, 0.3277, 0.7181], ["O", 0.0989, 0.998, 0.4035], ["O", 0.6666, 0.7782, 0.5956], ["Ti", 0.8458, 0.9879, 0.4958], ["O", 0.7399, 0.0097, 0.5451], ["O", 0.0156, 0.1423, 0.3417], ["O", 0.1602, 0.0032, 0.7053], ["O", 0.5196, 0.882, 0.637], ["Ta", 0.0717, 0.922, 0.6444], ["O", 0.2448, 0.2527, 0.4737], ["O", 0.4606, 0.9749, 0.5636], ["O", 0.7657, 0.9364, 0.3451], ["O", 0.1418, 0.8216, 0.4685], ["O", 0.0125, 0.3499, 0.7203], ["O", 0.2019, 0.861, 0.6274], ["O", 0.8644, 0.5969, 0.466], ["O", 0.8267, 0.4029, 0.7741], ["O", 0.8538, 0.759, 0.3827], ["Ta", 0.4894, 0.5066, 0.7145], ["Ta", 0.1991, 0.5271, 0.5728], ["Ti", 0.7204, 0.4053, 0.2845], ["O", 0.8519, 0.0771, 0.4373], ["H", 0.0035, 0.8076, 0.2965], ["H", 0.6956, 0.2373, 0.2201], ["H", 0.4414, 0.2205, 0.258], ["H", 0.4387, 0.6326, 0.2071], ["H", 0.4749, 0.5111, 0.9029], ["H", 0.836, 0.7261, 0.909], ["H", 0.8749, 0.9437, 0.8901], ["H", 0.6586, 0.4785, 0.9079]]}, "structure_after_r2scan": {"lattice_angstrom": [[11.0, 0.0, 0.0], [-5.5, 9.526, 0.0], [0.0, 0.0, 26.878]], "sites_fractional": [["Mo", 0.119, 0.6892, 0.0566], ["S", 0.7863, 0.3546, 0.9999], ["S", 0.7849, 0.3555, 0.1157], ["Mo", 0.2852, 0.0224, 0.0565], ["S", 0.9516, 0.6887, 0.9987], ["S", 0.9529, 0.6895, 0.1149], ["Mo", 0.1184, 0.1889, 0.0567], ["S", 0.785, 0.8563, 0.999], ["S", 0.7859, 0.856, 0.1152], ["Mo", 0.2851, 0.5221, 0.0568], ["S", 0.9517, 0.1898, 0.9991], ["S", 0.9523, 0.1881, 0.1155], ["Mo", 0.452, 0.8568, 0.0562], ["S", 0.1169, 0.5203, 0.9992], ["S", 0.1196, 0.5234, 0.1153], ["Mo", 0.4518, 0.3557, 0.0571], ["S", 0.1181, 0.0223, 0.9984], ["S", 0.1189, 0.0224, 0.1148], ["Mo", 0.6192, 0.6894, 0.0572], ["S", 0.2855, 0.3559, 0.9985], ["S", 0.2845, 0.3551, 0.1148], ["Mo", 0.7854, 0.0227, 0.0571], ["S", 0.4525, 0.6889, 0.9986], ["S", 0.4518, 0.691, 0.1141], ["Mo", 0.6186, 0.1891, 0.0572], ["S", 0.2851, 0.8559, 0.9981], ["S", 0.2855, 0.8563, 0.1146], ["Mo", 0.7858, 0.5221, 0.0571], ["S", 0.4528, 0.1898, 0.9987], ["S", 0.4511, 0.1886, 0.1151], ["Mo", 0.9521, 0.8558, 0.0568], ["S", 0.619, 0.5227, 0.9996], ["S", 0.6195, 0.5221, 0.1151], ["Mo", 0.952, 0.3551, 0.0579], ["S", 0.6196, 0.0237, 0.9986], ["S", 0.6181, 0.0221, 0.115], ["O", 0.7458, 0.055, 0.7069], ["Ti", 0.8315, 0.9663, 0.7393], ["Ta", 0.5735, 0.8605, 0.5665], ["O", 0.1351, 0.3449, 0.8368], ["O", 0.7605, 0.4825, 0.9086], ["O", 0.3991, 0.6592, 0.5713], ["O", 0.9164, 0.0549, 0.8834], ["O", 0.1542, 0.5289, 0.6339], ["O", 0.6175, 0.1608, 0.7587], ["O", 0.2638, 0.6397, 0.893], ["Ti", 0.9575, 0.9393, 0.3552], ["O", 0.0459, 0.8155, 0.7835], ["Ta", 0.7546, 0.6598, 0.4404], ["O", 0.4589, 0.5414, 0.2081], ["O", 0.613, 0.7229, 0.4133], ["Ti", 0.5184, 0.8536, 0.71], ["Ti", 0.504, 0.0669, 0.8161], ["O", 0.7645, 0.2844, 0.2523], ["O", 0.0098, 0.5892, 0.8324], ["Ti", 0.4763, 0.1612, 0.5492], ["Ta", 0.8005, 0.41, 0.8522], ["Ta", 0.7532, 0.7352, 0.6558], ["O", 0.589, 0.4834, 0.437], ["O", 0.7708, 0.8437, 0.7926], ["Ti", 0.3569, 0.8581, 0.3444], ["O", 0.4411, 0.9841, 0.6981], ["O", 0.9172, 0.7619, 0.6211], ["Ti", 0.5789, 0.783, 0.346], ["O", 0.1606, 0.0962, 0.8347], ["Ti", 0.1825, 0.3097, 0.3287], ["Ta", 0.8302, 0.2475, 0.7353], ["Ta", 0.4084, 0.7656, 0.8401], ["O", 0.1549, 0.4546, 0.3119], ["O", 0.0728, 0.6126, 0.7243], ["O", 0.5812, 0.5507, 0.6635], ["O", 0.5221, 0.3071, 0.2523], ["O", 0.417, 0.0454, 0.3215], ["O", 0.6557, 0.0987, 0.3816], ["O", 0.4133, 0.2047, 0.4161], ["Ti", 0.3959, 0.9473, 0.6283], ["O", 0.91, 0.9214, 0.6828], ["O", 0.1472, 0.0805, 0.6053], ["O", 0.1213, 0.582, 0.5256], ["Ta", 0.4989, 0.4782, 0.2663], ["O", 0.5299, 0.8191, 0.4975], ["Ta", 0.9347, 0.6256, 0.7617], ["O", 0.9331, 0.3699, 0.88], ["Ta", 0.2186, 0.1945, 0.5421], ["Ta", 0.5393, 0.1889, 0.6981], ["O", 0.3115, 0.326, 0.2838], ["O", 0.6955, 0.5449, 0.2651], ["O", 0.825, 0.7759, 0.8829], ["O", 0.1817, 0.3449, 0.5574], ["O", 0.7719, 0.5657, 0.8139], ["O", 0.3607, 0.9585, 0.4085], ["O", 0.3005, 0.3747, 0.3806], ["O", 0.3714, 0.519, 0.4675], ["Ta", 0.0245, 0.1495, 0.8283], ["Ta", 0.0488, 0.5166, 0.3486], ["O", 0.2572, 0.615, 0.7999], ["O", 0.6339, 0.2348, 0.8486], ["Ti", 0.1771, 0.5317, 0.7012], ["Ta", 0.2533, 0.023, 0.4431], ["O", 0.563, 0.5179, 0.8779], ["Ti", 0.3922, 0.3736, 0.4353], ["O", 0.5542, 0.7424, 0.8586], ["O", 0.0882, 0.5762, 0.4165], ["O", 0.5408, 0.5719, 0.7764], ["O", 0.2858, 0.4344, 0.7098], ["Ta", 0.1228, 0.5119, 0.8521], ["Ti", 0.051, 0.643, 0.4721], ["Ti", 0.1624, 0.0005, 0.7758], ["O", 0.9052, 0.5203, 0.3148], ["O", 0.0074, 0.8902, 0.2992], ["O", 0.4953, 0.8508, 0.3064], ["O", 0.7271, 0.2875, 0.6805], ["O", 0.8656, 0.1473, 0.7887], ["O", 0.5274, 0.614, 0.315], ["O", 0.786, 0.7936, 0.4898], ["O", 0.6567, 0.7983, 0.7062], ["O", 0.0237, 0.0643, 0.7619], ["O", 0.9349, 0.3207, 0.3713], ["O", 0.3604, 0.6955, 0.7068], ["Ti", 0.4598, 0.6971, 0.4466], ["Ti", 0.8338, 0.1285, 0.3788], ["O", 0.4291, 0.9312, 0.8672], ["O", 0.405, 0.2876, 0.5627], ["O", 0.4736, 0.1448, 0.6284], ["O", 0.1857, 0.7187, 0.3296], ["O", 0.8294, 0.6495, 0.7136], ["O", 0.3529, 0.0576, 0.7903], ["Ta", 0.6821, 0.6765, 0.8323], ["O", 0.609, 0.2415, 0.5118], ["O", 0.2954, 0.0588, 0.5152], ["O", 0.6267, 0.3267, 0.3444], ["O", 0.4124, 0.7523, 0.3885], ["O", 0.4998, 0.8884, 0.782], ["O", 0.0253, 0.0478, 0.5194], ["Ti", 0.5209, 0.1528, 0.3722], ["O", 0.4643, 0.3002, 0.7225], ["O", 0.107, 0.9989, 0.4016], ["O", 0.6771, 0.7802, 0.6017], ["Ti", 0.8548, 0.9845, 0.4977], ["O", 0.7518, 0.0075, 0.5477], ["O", 0.0179, 0.1382, 0.342], ["O", 0.1829, 0.0053, 0.7062], ["O", 0.5181, 0.8729, 0.6373], ["Ta", 0.0836, 0.929, 0.6464], ["O", 0.2459, 0.2297, 0.4713], ["O", 0.4701, 0.9698, 0.5635], ["O", 0.7708, 0.9323, 0.3481], ["O", 0.1399, 0.8265, 0.4671], ["O", 0.0134, 0.3508, 0.7141], ["O", 0.206, 0.8588, 0.627], ["O", 0.8673, 0.5908, 0.4691], ["O", 0.8422, 0.4032, 0.7754], ["O", 0.8592, 0.7555, 0.3849], ["Ta", 0.4666, 0.473, 0.7188], ["Ta", 0.215, 0.5271, 0.5691], ["Ti", 0.7242, 0.4014, 0.2876], ["O", 0.864, 0.0754, 0.4393], ["H", 0.0003, 0.7992, 0.2956], ["H", 0.706, 0.2229, 0.2262], ["H", 0.4489, 0.2153, 0.263], ["H", 0.4806, 0.6309, 0.194], ["H", 0.4893, 0.5142, 0.8983], ["H", 0.8535, 0.7267, 0.9058], ["H", 0.884, 0.9546, 0.8898], ["H", 0.6739, 0.4909, 0.9056]]}, "definitions": "The barrier for holes is the channel's valence edge less the insulator's, and that for electrons is the insulator's conduction edge less the channel's. By our own rule, the glass's valence edge passes over one filled level for every 20 anions, which in oxides usually puts it 0.2 to 0.7 eV under the highest, and with nitrogen can put it further. Its conduction edge passes over up to as many empty levels that are spread over fewer than ten atoms.", "run_times": ["r²SCAN and HSE06 on the channel in our DFT code, 2 runs (3 to 12 atoms): 8 to 30 s each on 16 vCPUs (AMD EPYC, Intel Xeon).", "melt, quench and vibrations of the glass with PET-MAD, 6 runs (104 atoms): 1,567 to 2,513 s each on 4 vCPUs (AMD EPYC).", "r²SCAN relaxation of the glass in our DFT code, 6 runs (104 atoms): 155 to 322 s each on 16 vCPUs (AMD EPYC, Intel Xeon).", "levels of the glass in our DFT code, once with HSE06 and twice with dielectric-dependent PBE0, 6 runs (104 atoms): 269 to 443 s each on 16 vCPUs (AMD EPYC, Intel Xeon).", "melt and quench of the film with PET-MAD, 16 runs (129 atoms): 1,943 to 2,705 s each on 4 vCPUs (AMD EPYC).", "relaxation of the sheet on the film with PET-MAD and D3, 16 runs (165 atoms): 451 to 727 s each on 4 vCPUs (AMD EPYC).", "r²SCAN+rVV10 relaxation of the stack in our DFT code, 16 runs (165 atoms): 68 to 344 s each on 16 vCPUs (AMD EPYC, Intel Xeon)."]}